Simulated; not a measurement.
{"formula": "AgIn2AsS2", "space_group": "I-4m2", "property": "point defect", "of": {"defect": "Sn on In's site"}, "method": {"name": "HSE06 supercell at one k-point, with the atoms held where r²SCAN+rVV10 left them after a search in PBEsol, and corrected for its size", "program": "VASP 6.6.1, with our DFT code for the band gap and the permittivities, and pydefect 0.10.1 for the correction"}, "notes": ["Charges from +1 to −1 were calculated, in a supercell of 54 atoms whose images lie 12.5 Å apart. There, at one mean-value k-point, away from Γ, VASP relaxed eleven defect structures with PBEsol, and then, with r²SCAN+rVV10, the best at each charge that the defect held. A relaxation stops, often at its first step in the second functional, once it is predicted to gain under 4 meV more in the first or 8 meV in the second, and that gain is counted. One that runs out of steps may have up to 50 meV left. The size correction (after Kumagai and Oba) uses a static permittivity of 9.9 to 12.2 by axis, from our DFT code's perturbation theory with r²SCAN. That functional gives this crystal a direct gap of only 0.28 eV, so the permittivity is a rough one, from a coarse k-mesh that avoids the points of high symmetry.", "A shallow level's depth isn't the hybrid's own, since the model takes its mass and permittivity from the study in r²SCAN.", "The remaining notes are on the crystal's structure and ground state.", "r²SCAN+rVV10 puts Cu's and Ag's filled d levels too high, so such a compound's gap is typically 0.6 to 1.1 eV too narrow, and can close."], "caution": "Some of these results are doubtful; see the notes after them.", "structure": {"cell": {"a": 4.153, "c": 17.762}, "sites": [["Ag", "2a", 0, 0, 0], ["In", "4e", 0, 0, 0.3378], ["As", "2c", 0, 0.5, 0.25], ["S", "4f", 0, 0.5, 0.5826]], "relaxed_in": "r²SCAN+rVV10", "starting_structure": "a calculated one, made by putting other elements into a structure from the Materials Project or the Crystallography Open Database and relaxing it with the learned potential PET-OMat"}, "values": {"host_band_gap_eV": 0.8, "stable_charges": [1, 0], "transition_levels": [{"charges": "+1/0", "above_valence_band_eV": 0.8, "below_conduction_band_eV": 0.0, "kind": "shallow donor"}]}, "ground_state": {"method": "r²SCAN+rVV10", "program": "our DFT code", "energy_above_hull_meV_per_atom": 54, "magnetic_order": "none"}, "notes_on_the_results": {"notes": ["VASP then ran HSE06 on three of the defect's structures and on the perfect cell, with the atoms held. Those are the states that were stable in r²SCAN or might become so, and the hybrid hasn't tested any other charge. The valence-band top is the perfect cell's highest level, moved by r²SCAN's step from its k-point to the true top, and the gap of 0.8 eV is HSE06's by our DFT code.", "As the Fermi level rises through the gap, the defect's charge goes from +1 to 0. (+1/0) is shallow: no deeper state of its electron was found, and a hydrogen-like model with a calculated band mass of 0.093 free-electron masses binds it by under 0.01 eV. No negative state was found to be stable in the gap (though the crossing (+1/−1) lies only 0.43 eV inside the conduction band).", "Counting from the valence-band top, the study from r²SCAN+rVV10's energies, in the same gap, has (+1/0) shallow, under 0.01 eV from the conduction-band bottom by a hydrogen-like model.", "At a charge of +1, it has 2 S at 2.47 Å and 2 As at 2.59 Å, where In had 2 S at 2.51 Å and 2 As at 2.60 Å.", "With so narrow a gap in r²SCAN the bands are far from parabolic, so the band mass is rough, and so is a shallow level's depth. Only the nearest neighbours are listed, so longer bonds may be left out."], "on_the_method": {"known_error": "Twenty donors' levels were 0.13 eV from measured ones on average, but the eight deeper than 0.1 eV were 0.3 off and the worst 1.2."}}, "run_times": {"this_property": ["Our DFT code, r²SCAN single point, 2 runs (6 atoms): 6 s (64 k-points) and 10 s (243 k-points) on 4 vCPUs (Intel Xeon).", "Our DFT code, r²SCAN single point with band energies, 3 runs (6 atoms, 144 k-points): from 9 s (bands at 3 k-points) to 32 s (bands at 87 k-points) on 4 vCPUs, summing to 57 s.", "Our DFT code, HSE06 single point, 2 runs (6 atoms, 147 k-points): 35 to 60 s each on 16 vCPUs (AMD EPYC).", "Our DFT code, HSE06 single point with band energies (6 atoms, 147 k-points, bands at 3 k-points): 84 s on 16 vCPUs (AMD EPYC).", "Our DFT code, r²SCAN single point with band energies (6 atoms, 147 k-points, bands at 4 k-points): 7 s on 4 vCPUs (AMD EPYC).", "Our DFT code, r²SCAN DFPT permittivity and Born charges with their ground state (6 atoms, 64 k-points): 3.4 min on 4 vCPUs (AMD EPYC).", "Our DFT code, r²SCAN DFPT Γ-point phonons with their ground state (6 atoms, 64 k-points): 12 min on 4 vCPUs (AMD EPYC).", "pydefect, finite-size charge corrections, 17 runs: 2 to 3 s each on 4 vCPUs (AMD EPYC), summing to 38 s.", "Its runs, timed or not, include those on the perfect crystal, and the semilocal search for the defect's structures."]}}